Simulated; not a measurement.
{"formula": "Rh5Ge2Si", "space_group": "Pbam", "property": "plasma frequency and Fermi velocity", "method": {"name": "r²SCAN", "program": "The DFT code and BoltzTraP2 26.3.1", "known_error": "In our tests on 28 metals, its plasma frequencies missed the measured ones by 13% in the median and were mostly too high, most of all in the magnets Fe and FeSn, at 1.7 and 2.6 times the measured."}, "notes": ["BoltzTraP2 interpolated the bands from 414 irreducible k-points. The sums over the Fermi surface are at 300 K, without spin–orbit coupling. The plasma frequency is Drude's, unscreened. All electrons are taken to have one mean free path λ, which isn't calculated. Correlations that make electrons heavier are left out."], "structure": {"cell": {"a": 5.452, "b": 10.336, "c": 3.92}, "sites": [["Rh", "2a", 0, 0, 0], ["Rh", "4g", 0.1527, 0.2877, 0], ["Rh", "4h", 0.1631, 0.6041, 0.5], ["Ge", "4h", 0.0952, 0.8454, 0.5], ["Si", "2c", 0, 0.5, 0]], "relaxed_in": "r²SCAN", "starting_structure": "a calculated one from the Alexandria database"}, "values": {"plasma_frequency_eV": 2.63, "rms_fermi_velocity_1e5_m_per_s": 2.5, "resistivity_times_mean_free_path_1e-16_ohm_m2": 19.5, "lowest_plasma_frequency_eV": 2.01, "highest_plasma_frequency_eV": 2.97, "resistivity_times_mean_free_path_along_best_axis_1e-16_ohm_m2": 16.0, "resistivity_times_mean_free_path_along_worst_axis_1e-16_ohm_m2": 28.9}, "ground_state": {"method": "r²SCAN", "program": "dft", "energy_above_hull_meV_per_atom": 19, "magnetic_order": "none"}, "notes_on_the_results": {"notes": ["The plasma frequency is 2.97 eV along c, 2.81 along a and 2.01 along b, with a root mean square of 2.63. On their own k-mesh, these sums have 0.59 states per eV and atom at the Fermi level.", "The resistivity times λ is 16.0 × 10⁻¹⁶ Ω m² along c, 17.6 along a and 28.9 along b, with a harmonic mean of 19.5."]}, "run_times": {"this_property": ["r²SCAN single point with band energies, 5 runs (16 atoms, 210 k-points): from 12 s (bands at 70 k-points) to 33 s (bands at 320 k-points) on 16 vCPUs (AMD EPYC), summing to 1.9 min.", "BoltzTraP2, band interpolation and Boltzmann transport, 3 runs (16 atoms, 7 bands): from 3 s (70 irreducible k-points) to 3 s (414 irreducible k-points) on 4 vCPUs (Intel Xeon), summing to 9 s.", "Together these used 31 vCPU-minutes."]}}